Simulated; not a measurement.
{"formula": "K2Ag2US4", "space_group": "C2/m", "property": "Bader charges", "method": {"name": "r²SCAN, with Bader's analysis of the density", "program": "our DFT code", "known_error": "In our tests on over 100 crystals, our DFT code's and VASP's mean charges of an element differed by 0.01 e in the median, and by about 0.3 e at most, in perchlorates, where our DFT code's match a calculation with all the electrons."}, "notes": ["Sites are numbered by element in the order of the structure's list, and are given only where an element's atoms differ by 0.05 e or more.", "A Bader charge is not an oxidation state: in a salt it's usually smaller, and in an alloy it also counts how the atoms share the space.", "Our own script averages the atoms' charges, and gives any maximum of the density on a bond between two like atoms of a non-metal or metalloid to those atoms.", "The values leave out spin–orbit coupling.", "The remaining notes are on the crystal's structure and ground state.", "A partly filled 5f shell has several states in r²SCAN, and a calculation can end in one that is up to 0.1 eV per atom above the lowest, with another gap and another ranking of the magnetic orders.", "The ground state's moments on uranium are the spins alone, without the orbital moments that spin–orbit coupling brings. The real moments on uranium, and their order, may be quite different, or they may vanish.", "r²SCAN puts the filled 5f levels of uranium too high and the empty ones too low, so the real gap may be much wider than r²SCAN's.", "With spin–orbit coupling a gap in r²SCAN is usually too narrow, so it needn't be nearer the real one than the gap without.", "r²SCAN can choose the wrong magnetic order, or give one to a crystal that really has none."], "caution": "The crystal's structure or ground state is in some doubt; see the notes after the results.", "structure": {"cell": {"a": 14.337, "b": 4.156, "c": 9.178, "beta": 127.07}, "sites": [["K", "4i", 0.3671, 0, 0.2857], ["Ag", "4i", 0.3131, 0, 0.6283], ["U", "2a", 0, 0, 0], ["S", "4i", 0.0739, 0, 0.3569], ["S", "4i", 0.3526, 0, 0.9349]], "relaxed_in": "r²SCAN", "starting_structure": "a calculated one, made by putting other elements into a structure from the Materials Project or the Crystallography Open Database and relaxing it with the learned potential PET-OMat"}, "values": {"mean_charges_e": {"K": 0.83, "Ag": 0.31, "U": 2.1, "S": -1.09}, "charges_of_unlike_sites_e": {"S1": -1.03, "S2": -1.15}, "mean_basin_volumes_Å3": {"K": 20.8, "Ag": 19.3, "U": 19.8, "S": 29.5}}, "ground_state": {"method": "r²SCAN", "program": "our DFT code", "energy_above_hull_meV_per_atom": 0, "magnetic_order": "ferromagnetic", "kind_of_order_is_decided_in_this_method": false}, "notes_on_the_results": {"notes": ["The remaining notes are on the crystal's structure and ground state.", "The magnetic order is undecided, since the states that were compared may fill their orbitals differently."]}, "run_times": {"this_property": ["Our DFT code, r²SCAN single point with Bader charges (9 atoms, 200 k-points, spin-polarised): 83 s on 16 vCPUs (Intel Xeon)."]}}